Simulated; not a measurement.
{"formula": "KBiP4O12", "space_group": "P2_1/c", "property": "refractive index and optical absorption", "method": {"name": "r²SCAN with spin–orbit coupling, by independent particles, with the shift that would give HSE06's gap without the coupling, and without excitons, local fields or phonons", "program": "dft", "known_error": "In our tests it missed 15 measured gaps of compounds of Tl, Pb or Bi by 0.4 eV on average, mostly too low, and eight refractive indices were 4% too high."}, "notes": ["Each transition is smeared by 0.1 eV, which limits how well an onset is placed.", "The remaining notes are on the crystal's structure and ground state.", "With spin–orbit coupling a gap in r²SCAN is usually too narrow, so it needn't be nearer the real one than the gap without."], "caution": "The crystal's structure or ground state is in some doubt; see the notes after the results.", "values": {"refractive_index_at_long_wavelengths": 1.69, "electronic_permittivity": 2.87, "refractive_index_at_589_nm": 1.72, "refractive_index_at_589_nm_by_polarisation": {"nearly perpendicular to the ab plane": 1.7, "along b": 1.72, "at 10° from a": 1.72}, "birefringence_at_long_wavelengths": 0.018, "birefringence_at_589_nm": 0.02, "abbe_number": 44, "onset_of_direct_absorption_at_1_per_μm_eV": 5.38, "onset_above_band_gap_eV": 0.03, "onset_of_direct_absorption_at_10_per_μm_eV": 5.41, "direct_absorption_at_589_nm_per_μm": 0, "efficiency_of_an_ideal_solar_cell_0.5_μm_thick_by_direct_absorption_percent": 0.0}, "structure": {"cell": {"a": 10.49, "b": 9.05, "c": 12.838, "beta": 126.09}, "sites": [["K", "4e", 0.2541, 0.0752, 0.0465], ["Bi", "4e", 0.3154, 0.7255, 0.8147], ["P", "4e", 0.017, 0.022, 0.2644], ["P", "4e", 0.1957, 0.6047, 0.0167], ["P", "4e", 0.3165, 0.1703, 0.3559], ["P", "4e", 0.3834, 0.0955, 0.7395], ["O", "4e", 0.0348, 0.5471, 0.8876], ["O", "4e", 0.0576, 0.5888, 0.7018], ["O", "4e", 0.1429, 0.5894, 0.3193], ["O", "4e", 0.147, 0.1512, 0.3281], ["O", "4e", 0.1567, 0.7103, 0.0832], ["O", "4e", 0.257, 0.0497, 0.5928], ["O", "4e", 0.271, 0.2051, 0.7505], ["O", "4e", 0.3052, 0.6506, 0.9848], ["O", "4e", 0.3618, 0.0351, 0.3182], ["O", "4e", 0.4202, 0.2352, 0.4875], ["O", "4e", 0.4303, 0.5339, 0.3269], ["O", "4e", 0.4892, 0.6853, 0.7474]], "relaxed_in": "r²SCAN", "starting_structure": "a measured one from the Crystallography Open Database"}, "ground_state": {"method": "r²SCAN", "program": "dft", "energy_above_hull_meV_per_atom": 0, "magnetic_order": "none"}, "notes_on_the_results": {"notes": ["Every transition is moved up by 0.89 eV, which without the coupling would make the least direct gap 6.61 eV, as in HSE06. The coupling narrows r²SCAN's least direct gap by 1.23 eV, to 4.49 eV, which the shift makes 5.38 eV. It narrows r²SCAN's band gap by 1.19 eV, and the same change turns the 6.54 eV in HSE06 into 5.35 eV.", "Up to 12 eV, the mean ε₂, smoothed by 0.1 eV, has peaks of 1.7 at 5.7 eV, 1.9 at 7.7 eV and 3.2 at 11.5 eV.", "Without the coupling, by the same functional and shift, absorption would reach 1 per μm at 6.61 eV, which is 0.07 eV above its band gap of 6.54 eV; the index at 589 nm would be 1.69; the Abbe number would be 53.4; a film's efficiency would be 0.0%.", "The remaining notes are on the crystal's structure and ground state.", "The ground state's band edges weren't searched for again with spin–orbit coupling, so its gap with that may be too wide.", "Without spin–orbit coupling, a wide gap in r²SCAN of an oxide of Bi is typically within about 10% of the measured edge of absorption."]}, "run_times": {"this_property": ["r²SCAN single point (72 atoms, 12 k-points): 13 s on 16 vCPUs (AMD EPYC).", "HSE06 single point with band energies (72 atoms, 6 k-points, bands at 8 k-points): 47 s on 32 vCPUs (AMD EPYC).", "r²SCAN+SOC single point with band energies (72 atoms, 12 k-points, with a search for the band edges over many further k-points): 61 s on 16 vCPUs (AMD EPYC).", "r²SCAN+SOC single point with independent-particle optics (72 atoms, 18 k-points, 144-point k-mesh for the optics, 914 bands): 27 min on 16 vCPUs (AMD EPYC).", "r²SCAN single point with independent-particle optics, 2 runs (72 atoms, 457 bands): 2.1 min (3×3×3 k-mesh, k·p interpolation between the k-points) and 3.2 min (18 k-points, 144-point k-mesh for the optics) on 16 vCPUs (AMD EPYC).", "Together these used 9.3 vCPU-hours."]}}